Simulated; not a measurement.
{"formula": "Na2BaMg(PO4)2", "space_group": "P-3", "property": "Seebeck coefficient against doping and temperature", "of": {"carriers": "electrons"}, "method": {"name": "Boltzmann equation at a constant relaxation time, on r²SCAN's bands with spin–orbit coupling", "program": "The DFT code and BoltzTraP2 26.3.1", "known_error": "In our only tests with gaps over 1 eV in r²SCAN, on three oxides and TiCoSb, whose gaps reach 2.2 eV, it fell short of all 14 measured coefficients, typically by a third."}, "notes": ["BoltzTraP2 interpolated the bands from 75 k-points that symmetry leaves distinct, and misses further points near the edges by about 2 meV.", "Each mass is that of one parabolic band with as many electrons and the same conductivity or Seebeck coefficient.", "The values without an axis are for grains of all orientations side by side.", "While one sign of carrier conducts, the coefficient depends on how the relaxation time changes with energy, and not on its length. The second set of values has scattering in proportion to the density of states, which in doped crystals missed measurements by more, nearly always falling short, and sometimes had the wrong sign.", "The highest power factor is sought among the dopings of 10¹⁷ to 10²¹ per cm³ that give the coefficient the carriers' own sign, and leave the Fermi level within 0.5 eV of the gap.", "Doping only moves the Fermi level in the static crystal's bands, which is crude at 10²¹ per cm³. Phonon drag and polarons are left out, and whether the crystal can be so doped or so heated isn't calculated.", "The remaining notes are on the crystal's structure and ground state.", "The gap in r²SCAN is typically 20 to 30% too narrow, by our tests."], "caution": "Some of these results are doubtful; see the notes after them.", "values": {"net_doping_per_cm3": [1e+18, 1e+19, 1e+20, 1e+21], "seebeck_coefficient_microvolt_per_K": {"300 K": [-396, -206, -64, null], "600 K": [-486, -290, -118, null], "900 K": [-538, -342, -159, null]}, "seebeck_coefficient_with_scattering_by_density_of_states_microvolt_per_K": {"300 K": [-346, -164, -42, null], "600 K": [-438, -244, -83, null], "900 K": [-489, -294, -117, null]}, "seebeck_coefficient_by_axis_microvolt_per_K": {"a": {"300 K": [-396, -206, -64, null], "600 K": [-486, -290, -118, null], "900 K": [-539, -342, -159, null]}, "c": {"300 K": [-395, -206, -64, null], "600 K": [-485, -290, -117, null], "900 K": [-538, -341, -158, null]}}, "conductivity_over_relaxation_time_1e18_per_ohm_m_s": {"300 K": [0.059, 0.59, 5.7, null], "600 K": [0.058, 0.58, 5.7, null], "900 K": [0.057, 0.57, 5.5, null]}, "conductivity_over_relaxation_time_by_axis_1e18_per_ohm_m_s": {"a": {"300 K": [0.059, 0.59, 5.7, null], "600 K": [0.058, 0.58, 5.6, null], "900 K": [0.057, 0.56, 5.5, null]}, "c": {"300 K": [0.06, 0.6, 5.8, null], "600 K": [0.059, 0.59, 5.7, null], "900 K": [0.057, 0.57, 5.6, null]}}, "fermi_level_above_the_conduction_band_bottom_eV": {"300 K": [-0.05, 0.02, 0.16, null], "600 K": [-0.16, -0.04, 0.15, null], "900 K": [-0.29, -0.11, 0.12, null]}, "conductivity_mass_in_electron_masses": {"300 K": [0.47, 0.48, 0.49, null], "600 K": [0.48, 0.49, 0.5, null], "900 K": [0.5, 0.5, 0.51, null]}, "seebeck_mass_in_electron_masses": {"300 K": [0.47, 0.47, 0.47, null], "600 K": [0.47, 0.47, 0.47, null], "900 K": [0.47, 0.47, 0.48, null]}, "highest_power_factor_over_relaxation_time_1e10_W_per_m_K2_s": {"300 K": 2.9, "600 K": 7.9, "900 K": 14}, "doping_at_that_power_factor_per_cm3": {"300 K": 3e+19, "600 K": 8e+19, "900 K": 1e+20}, "seebeck_coefficient_at_that_power_factor_microvolt_per_K": {"300 K": -129, "600 K": -135, "900 K": -135}, "gap_of_these_bands_eV": 6.06}, "structure": {"cell": {"a": 5.299, "c": 6.966}, "sites": [["Na", "2d", "1/3", "2/3", 0.3203], ["Ba", "1a", 0, 0, 0], ["Mg", "1b", 0, 0, 0.5], ["P", "2d", "1/3", "2/3", 0.7563], ["O", "2d", "1/3", "2/3", 0.9754], ["O", "6g", 0.1282, 0.3565, 0.678]], "relaxed_in": "r²SCAN", "starting_structure": "a measured one from the Crystallography Open Database"}, "ground_state": {"method": "r²SCAN", "program": "dft", "energy_above_hull_meV_per_atom": 0, "magnetic_order": "none"}, "notes_on_the_results": {"notes": ["The bands have a gap of 6.06 eV, against a gap of 6.06 eV without spin–orbit coupling.", "Within 0.3 eV of their bottom, the conduction bands have minima at Γ (one valley).", "A null Seebeck coefficient at one doping is where the Fermi level would lie over 0.5 eV beyond the gap, which wasn't calculated."]}, "run_times": {"this_property": ["r²SCAN+SOC single point with band energies, 2 runs (14 atoms, 72 k-points): 17 s (bands at 63 k-points) and 19 s (bands at 52 k-points) on 16 vCPUs (AMD EPYC).", "BoltzTraP2, band interpolation and Boltzmann transport (14 atoms, 7 bands, 75 irreducible k-points): 4 s on 4 vCPUs (Intel Xeon).", "BoltzTraP2, band interpolation and search for valleys (14 atoms, 7 bands, 75 irreducible k-points): 2 s on 4 vCPUs (Intel Xeon).", "Together these used 10 vCPU-minutes."]}}